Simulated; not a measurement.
{"formula": "Ta4RhIr3", "space_group": "Pmmm", "property": "plasma frequency and Fermi velocity", "method": {"name": "r²SCAN", "program": "The DFT code and BoltzTraP2 26.3.1", "known_error": "In our tests on 28 metals, its plasma frequencies missed the measured ones by 13% in the median and were mostly too high, most of all in the magnets Fe and FeSn, at 1.7 and 2.6 times the measured."}, "notes": ["BoltzTraP2 interpolated the bands from 1800 irreducible k-points. The sums over the Fermi surface are at 300 K, without spin–orbit coupling. The plasma frequency is Drude's, unscreened. All electrons are taken to have one mean free path λ, which isn't calculated. Correlations that make electrons heavier are left out."], "structure": {"cell": {"a": 3.836, "b": 4.058, "c": 8.111}, "sites": [["Ta", "1a", 0, 0, 0], ["Ta", "1c", 0, 0, 0.5], ["Ta", "2r", 0, 0.5, 0.2507], ["Rh", "1f", 0.5, 0.5, 0], ["Ir", "1h", 0.5, 0.5, 0.5], ["Ir", "2s", 0.5, 0, 0.2486]], "relaxed_in": "r²SCAN", "starting_structure": "a calculated one from the Alexandria database"}, "values": {"plasma_frequency_eV": 6.87, "rms_fermi_velocity_1e5_m_per_s": 6.5, "resistivity_times_mean_free_path_1e-16_ohm_m2": 7.26, "lowest_plasma_frequency_eV": 6.58, "highest_plasma_frequency_eV": 7.27, "resistivity_times_mean_free_path_along_best_axis_1e-16_ohm_m2": 6.73, "resistivity_times_mean_free_path_along_worst_axis_1e-16_ohm_m2": 7.85}, "ground_state": {"method": "r²SCAN", "program": "dft", "energy_above_hull_meV_per_atom": 18, "magnetic_order": "none"}, "notes_on_the_results": {"notes": ["The plasma frequency is 7.27 eV along a, 6.73 along b and 6.58 along c, with a root mean square of 6.87. On their own k-mesh, these sums have 0.67 states per eV and atom at the Fermi level.", "The resistivity times λ is 6.73 × 10⁻¹⁶ Ω m² along a, 7.30 along b and 7.85 along c, with a harmonic mean of 7.26."]}, "run_times": {"this_property": ["r²SCAN single point with band energies (8 atoms, 360 k-points, bands at 115 k-points): 21 s on 4 vCPUs (AMD EPYC).", "r²SCAN single point with band energies, 7 runs (8 atoms, 360 k-points): from 9 s (bands at 276 k-points) to 19 s (bands at 320 k-points) on 16 vCPUs (AMD EPYC), summing to 97 s.", "BoltzTraP2, band interpolation and Boltzmann transport, 4 runs (8 atoms, 10 bands): from 12 s (115 irreducible k-points) to 39 s (1,800 irreducible k-points) on 4 vCPUs (AMD EPYC), summing to 87 s.", "Together these used 33 vCPU-minutes."]}}